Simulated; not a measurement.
{"formula": "Fr2Pd2AuAs2", "space_group": "C2/m", "property": "relaxed structure and formation energy", "method": {"name": "r²SCAN+rVV10", "program": "dft", "known_error": "On compounds with a large volume per atom in our tests, it missed measured formation enthalpies by 0.06 eV per atom and volumes by 1.7% on average."}, "notes": ["A learned potential took the relaxation's first steps, and DFT finished it. No distortion of lower symmetry was looked for, except any that an order of spins or orbitals brings, so the crystal may be unstable against one.", "The values with spin–orbit coupling rest on a further run, with no atom moved. All the others leave it out.", "The hull is built from a list of measured and predicted phases of these elements, in the same method. Most of those were relaxed by a learned potential and then loosely by DFT, which in a few left the potential's cell as it was.", "The states at the Fermi level are averaged over about 0.1 eV.", "Our list of phases has no other structure of this formula, so none was compared.", "Nearly all the compounds of Fr from which the hull is built are copies of like elements' compounds, so a missing competing phase is likelier than usual.", "Francium has no stable isotope, so this crystal is radioactive."], "values": {"formation_energy_eV_per_atom": -0.467, "energy_above_hull_meV_per_atom": 42, "band_gap_eV": 0.0, "states_at_fermi_level_per_eV_per_atom": 0.29, "unenhanced_sommerfeld_coefficient_mJ_per_K2_per_mol_of_atoms": 0.69, "density_g_per_cm3": 7.55, "volume_Å3_per_atom": 31.6, "magnetic_order": "none", "formation_energy_with_spin_orbit_eV_per_atom": -0.467, "band_gap_with_spin_orbit_eV": 0.0, "states_at_fermi_level_with_spin_orbit_per_eV_per_atom": 0.28, "dimensions_of_bonding": 3, "is_polar": false, "nearest_neighbours_Å": {"Pd–As": 2.44, "Au–As": 2.47, "Fr–Au": 3.49}, "neighbours": {"Fr": "2 Au at 3.49 Å, 4 As (1 at 3.67, 1 at 3.79 and 2 at 3.98 Å), 4 Pd (1 at 3.78, 2 at 3.96 and 1 at 4.15 Å) and 1 Fr at 4.22 Å [2 more As at 4.55 Å]", "Pd": "3 As (2 at 2.44 and 1 at 2.46 Å), 2 Pd at 2.79 Å, 3 Au (1 at 3.68 and 2 at 3.73 Å) and 4 Fr (1 at 3.78, 2 at 3.96 and 1 at 4.15 Å)", "Au": "2 As at 2.47 Å (180° apart) and 4 Fr at 3.49 Å", "As": "3 Pd (2 at 2.44 and 1 at 2.46 Å), 1 Au at 2.47 Å and 4 Fr (1 at 3.67, 1 at 3.79 and 2 at 3.98 Å) [distorted AsPd₃AuFr₄ triangular dodecahedron]"}, "lowest_mixture_of_other_formulas": [{"formula": "Pd3As", "space_group": "I-4", "share_of_atoms": 0.318, "formation_energy_eV_per_atom": -0.377, "structure_is_from": "the Materials Project"}, {"formula": "Fr3Au3As2", "space_group": "R-3m", "share_of_atoms": 0.254, "formation_energy_eV_per_atom": -0.545, "structure_is_by_analogy": true}, {"formula": "Fr2PdAs2", "space_group": "Cmcm", "share_of_atoms": 0.238, "formation_energy_eV_per_atom": -0.604, "structure_is_by_analogy": true}, {"formula": "Fr2AuAs", "space_group": "Cmcm", "share_of_atoms": 0.191, "formation_energy_eV_per_atom": -0.56, "structure_is_by_analogy": true}], "energy_above_that_mixture_meV_per_atom": 42}, "structure": {"cell": {"a": 12.956, "b": 4.538, "c": 9.125, "beta": 124.44}, "sites": [["Fr", "4i", 0.4367, 0, 0.6684], ["Pd", "4i", 0.2406, 0, 0.9039], ["Au", "2a", 0, 0, 0], ["As", "4i", 0.2305, 0, 0.1655]], "relaxed_in": "r²SCAN+rVV10", "before_relaxation": {"source": "a guess, made by putting other elements into another crystal's structure, with its cell estimated from like compounds, by learned potentials and a fit to DFT's volumes", "space_group": "C2/m", "cell": {"a": 13.405, "b": 4.568, "c": 9.21, "beta": 125.18}, "sites": [["Fr", "4i", 0.4408, 0, 0.6655], ["Pd", "4i", 0.2481, 0, 0.9126], ["Au", "2a", 0, 0, 0], ["As", "4i", 0.2269, 0, 0.1651]]}}, "notes_on_the_results": {"notes": ["Through its 3 As, Pd shares edges with 2 Pd, and corners with 2 Pd (Pd–As–Pd 137°). That count leaves out Fr and Au.", "The formation energy is relative to bcc Fr (a calculated form, as the solid has never been made), fcc Pd (ferromagnetic in r²SCAN+rVV10, unlike the real metal; the moments lower that metal by about 10 meV per Pd atom), fcc Au and grey As.", "The relaxed crystal is itself among the listed phases, one built by analogy with a form of Cs₂Pd₂AuAs₂.", "No lower state came from starting with parallel spins."]}, "run_times": {"relaxation_and_ground_state": ["The learned potential PET-MAD, first guess at the structure, which DFT may not use (7 atoms): 13 s on 4 vCPUs (AMD EPYC).", "r²SCAN+rVV10 single point, 2 runs (7 atoms): 47 s (160 k-points, light settings) and 86 s (45 k-points, spin-polarised) on 4 vCPUs (Intel Xeon).", "r²SCAN+rVV10 single point, 3 runs (7 atoms): from 14 s to 27 s (both of those: 160 k-points, spin-polarised, light settings) on 16 vCPUs (Intel Xeon), summing to 67 s.", "r²SCAN+rVV10 relaxation, 3 runs (7 atoms): from 40 s (192 k-points, 2 steps) to 2.0 min (450 k-points, 4 steps) on 16 vCPUs (Intel Xeon), summing to 4.5 min.", "r²SCAN+rVV10 single point with band energies (7 atoms, 200 k-points, bands at 264 k-points): 32 s on 16 vCPUs (Intel Xeon).", "r²SCAN+rVV10 single point with density of states (7 atoms, 108 k-points, 864-point k-mesh for the density of states): 24 s on 16 vCPUs (Intel Xeon).", "r²SCAN+rVV10+SOC single point with density of states (7 atoms, 108 k-points, 864-point k-mesh for the density of states): 3.9 min on 16 vCPUs (Intel Xeon).", "Together these used 2.9 vCPU-hours."]}}